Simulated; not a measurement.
{"formula": "AgHgPaBr6", "space_group": "P-31c", "property": "relaxed structure and formation energy", "method": {"name": "r²SCAN+rVV10", "program": "dft", "known_error": "On compounds of Pa to Cm in our tests, with or without rVV10, it missed over 50 measured formation enthalpies by 0.07 to 0.08 eV per atom and 147 volumes by 2.2% on average. Its competing phases and elements may have used any of our builds. Put on one zero, their energies agreed within 0.13 meV per atom in nine of ten, but about one magnetic run in fifty ended in another state."}, "notes": ["A learned potential took the relaxation's first steps, and DFT finished it. No distortion of lower symmetry was looked for, except any that an order of spins or orbitals brings, so the crystal may be unstable against one.", "The values with spin–orbit coupling rest on a further run, with no atom moved. All the others leave it out. With Pa to Cm we haven't tested the coupling's effect on the formation energy against measurement, and it can differ much between functionals and between programs.", "The hull is built from a list of measured and predicted phases of these elements, in the same method. Most of those were relaxed by a learned potential and then loosely by DFT, which in a few left the potential's cell as it was.", "In our tests the cohesive energies of 22 transition metals missed by 0.4 eV per atom on average, and a compound carries its elements' errors in proportion.", "In our tests the cohesive energies of Th to Cm missed by up to 1 eV per atom.", "Our list of phases has no other structure of this formula, so none was compared.", "Few compounds of Pa have been made, so a missing competing phase is likelier than usual.", "Protactinium has no stable isotope, so this crystal is radioactive.", "Where empty 5f levels set the gap, that in r²SCAN+rVV10 can be far narrower than a hybrid functional's, and we haven't tested it against measurement.", "With spin–orbit coupling a gap in r²SCAN+rVV10 is usually too narrow, so it needn't be nearer the real one than the gap without."], "values": {"formation_energy_eV_per_atom": -1.083, "energy_above_hull_meV_per_atom": 74, "cohesive_energy_eV_per_atom": 3.27, "band_gap_eV": 1.08, "gap_is_direct": true, "least_direct_gap_eV": 1.08, "density_g_per_cm3": 4.85, "volume_Å3_per_atom": 38.74, "magnetic_order": "none", "formation_energy_with_spin_orbit_eV_per_atom": -1.081, "band_gap_with_spin_orbit_eV": 0.94, "least_direct_gap_with_spin_orbit_eV": 0.94, "dimensions_of_bonding": 3, "is_polar": false, "nearest_neighbours_Å": {"Pa–Br": 2.72, "Ag–Br": 2.84, "Hg–Br": 3.55}, "neighbours": {"Ag": "6 Br at 2.84 Å [AgBr₆ octahedron]", "Hg": "6 Br at 3.55 Å", "Pa": "6 Br at 2.72 Å [PaBr₆ octahedron]", "Br": "1 Pa at 2.72 Å, 1 Ag at 2.84 Å and 1 Hg at 3.55 Å"}, "shortest_distances_of_other_pairs_Å": {"Ag–Pa": 3.93}, "lowest_mixture_of_other_formulas": [{"formula": "AgPaBr6", "space_group": "C2/m", "share_of_atoms": 0.889, "formation_energy_eV_per_atom": -1.302, "structure_is_from": "Alexandria"}, {"formula": "Hg", "share_of_atoms": 0.111}], "energy_above_that_mixture_meV_per_atom": 74}, "structure": {"cell": {"a": 6.809, "c": 17.364}, "sites": [["Ag", "2c", "1/3", "2/3", 0.25], ["Hg", "2b", 0, 0, 0], ["Pa", "2d", "2/3", "1/3", 0.25], ["Br", "12i", 0.0146, 0.3432, 0.6566]], "relaxed_in": "r²SCAN+rVV10", "before_relaxation": {"source": "a calculated one from the Alexandria database", "space_group": "P-31c", "cell": {"a": 7.03, "c": 18.81}, "sites": [["Ag", "2c", "1/3", "2/3", 0.25], ["Hg", "2b", 0, 0, 0], ["Pa", "2d", "2/3", "1/3", 0.25], ["Br", "12i", 0.0193, 0.3539, 0.6639]]}}, "notes_on_the_results": {"notes": ["Through its 6 Br, Ag shares edges with 3 Pa, and corners with 6 Hg. Through its 6 Br, Hg shares corners with 6 Ag and 6 Pa. Through its 6 Br, Pa shares edges with 3 Ag, and corners with 6 Hg.", "The crystal's strongest bonds, judged by their lengths, formed layers before its relaxation, and now form a three-dimensional network. A bond that joins them, Hg–Br, has shortened from 3.92 to 3.55 Å.", "The formation energy is relative to fcc Ag, solid Hg, tetragonal Pa and solid Br₂.", "No moments survive from a start with parallel spins.", "The band gap is direct, at a point near k = (0.67, −0.33, 0.44). The conduction bands are as low at M, to within 0.01 eV. Here k is in the reciprocal axes of the conventional cell."]}, "run_times": {"relaxation_and_ground_state": ["The learned potential PET-MAD, first guess at the structure, which DFT may not use (18 atoms): 15 s on 4 vCPUs (AMD EPYC).", "r²SCAN+rVV10 single point, 2 runs (18 atoms, 12 k-points): 15 s and 39 s (spin-polarised) on 4 vCPUs (Intel Xeon).", "r²SCAN+rVV10 relaxation, 2 runs (18 atoms): 13 s (75 k-points, 2 steps) and 25 s (12 k-points, 7 steps) on 16 vCPUs (Intel Xeon).", "r²SCAN+rVV10 single point with band energies, 2 runs (18 atoms, 12 k-points): 17 s (bands at 30 k-points) and 23 s (bands at 14 k-points) on 16 vCPUs (Intel Xeon).", "r²SCAN+rVV10+SOC single point with band energies, 2 runs (18 atoms, 12 k-points): 24 s (bands at 11 k-points) and 40 s (with a search for the band edges over many further k-points) on 16 vCPUs (Intel Xeon).", "Together these used 42 vCPU-minutes."]}}